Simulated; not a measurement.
{"material": "amorphous SiO₂/largely crystalline HfO₂ with an oxide layer of 50% Bi and 50% Sn, at 3.6×10¹⁴ cations/cm²", "family": "thinner and thicker dipole layers between amorphous silica and largely crystalline hafnia", "design": {"dopant": "Bi", "codopant": "Sn", "share": 50, "cations": 4}, "added_cations_1e14_per_cm2": {"Bi": 1.81, "Sn": 1.81}, "method": "Learned potentials made this structure. NEP89 quenched the two films, and PET-MAD relaxed them, and then, with every mass set to 25 u, melted the middle of the stack at 5000 K, held it at 3200 K for 4.5 ps, cooled it to 1400 K in 9 ps and then to 100 K, and relaxed it. r²SCAN at 500 eV (PAW, Γ point, dipole correction) then relaxed it for up to 12 steps, towards 0.12 eV/Å. Atoms tagged 0 stayed where the potentials put them, and those tagged 2 moved as one body. The undoped stacks' and crystalline oxides' values were calculated beforehand in the DFT code, with the same PAW files. A threshold shift is the vacuum step of a blank, which is the same stack with a layer of HfO₂, less this stack's. The blank's layer has as many cations as this one. What HSE06 adds to the blank is taken from a blank with eight. No cell was tested for whether bonds still join the silica to the hafnia.", "check_against_measurements": "At this dose the method failed its check. With La, Al and Y, mean shifts from the blank were 0.165 V off, where predicting no shift gives 0.166, though the three came out in the measured order. From the stack with no layer, which wasn't the check's zero, they were 0.05 V off. The measured values were interpolated or scaled from other doses, and the other elements and quantities are unchecked at this one. No measured shift was compared for Bi. No measured shift was compared for Sn.", "limits": "There is no silicon channel, gate metal or fixed charge, and the layer was put at the interface by hand. The potentials have no explicit long-range electrostatics. PET-MAD's energies favour large dipoles more than r²SCAN's do, so it probably exaggerates differences between layers. The slab's free faces can set its gap. The melt's height is fixed by an assumed volume for each oxide, which the added thickness mostly repeats.", "note": "This is one small glass. Its step scatters from glass to glass by 0.6 to 1.2 V, depending on the layer, so only the mean of many is a prediction. A state's shares are as the DFT code divides it among the atoms, and another division would give other shares.", "zero_of_the_shifts": "The blank only adds HfO₂ to HfO₂, which should shift nothing, yet its vacuum step lies 0.21 ± 0.05 V from that of the stack with no layer, for an unknown cause. So the zero of these shifts is unsure by about that much, and those from the blank were mostly more negative than the measured ones. This layer's mean shift is negative from the blank and positive from the stack with no layer, so the calculation doesn't show which way it moves a threshold.", "threshold_shift_of_all_cells_V": {"mean": -0.192, "standard_error": 0.061, "cells": 123, "mean_from_the_stack_with_no_layer": 0.01}, "r2SCAN": {"vacuum_step_hafnia_less_silica_eV": -1.425, "slab_gap_eV": 3.564, "highest_filled_state_shares": {"O": 0.93, "Si": 0.0, "Hf": 0.07, "Bi": 0.0, "Sn": 0.0}, "lowest_empty_state_shares": {"O": 0.52, "Si": 0.02, "Hf": 0.09, "Bi": 0.01, "Sn": 0.36}, "threshold_shift_V": 0.343, "largest_force_left_eV_per_angstrom": 0.303, "dopants": {"Bi": {"effective_coordination_number": 2.89, "oxygen_bond_angstrom": 2.163, "share_of_its_oxygens_on_Si": 0.29, "share_of_its_oxygens_on_Hf": 0.86}, "Sn": {"effective_coordination_number": 4.77, "oxygen_bond_angstrom": 2.035, "share_of_its_oxygens_on_Si": 0.1, "share_of_its_oxygens_on_Hf": 0.9}}, "Si_O_Si_bridges": 45, "oxygens_on_one_Si": 6, "O_O_bonds": 0}, "structure_from_the_learned_potentials": {"cell_angstrom": [10.5, 10.5, 28.0], "elements": "O O Si Si Si Si O Si O O O Si O O O O O O O O Si Si Si Si O O O O O O O Si O O O O O O Si O Si O O O Si Si Si Si O O Si Si Si O O O Si O O O O O O Si Si Si O O O O O O Hf O O O Hf O Hf O O Hf Hf O Hf O O O O Hf O Hf Hf O O O O O O O O O O O O O O O O Hf O O Hf Hf O Hf O O O O Hf Hf Hf O Hf Hf Hf Hf O O O O O O Hf O O O O Hf Hf O O Hf O O Bi O O O Sn Sn O Bi O", "tags": "01000011111001110101001001000010001001101101101111101111101100010011000011211122222122212221112211222121211111121222211212121221121122211211212111111111111", "positions_angstrom": [[1.488, 1.186, 6.952], [3.667, 1.236, 10.241], [5.208, 3.607, 6.296], [2.001, 6.512, 8.517], [0.108, 1.765, 7.646], [2.524, 10.424, 6.726], [9.848, 2.963, 11.249], [7.524, 1.499, 15.19], [2.913, 3.536, 11.17], [5.152, 10.414, 12.409], [6.658, 2.095, 11.96], [10.142, 4.735, 7.946], [2.964, 9.984, 8.244], [9.137, 8.246, 10.409], [4.798, 9.4, 10.015], [10.166, 8.313, 18.999], [0.076, 7.246, 5.152], [9.025, 7.788, 13.001], [6.92, 10.474, 6.164], [5.671, 7.89, 12.259], [5.449, 0.636, 6.498], [6.545, 5.991, 6.437], [3.899, 4.803, 11.371], [3.738, 6.014, 6.161], [5.057, 3.62, 7.912], [6.491, 3.7, 9.933], [7.717, 6.801, 5.681], [5.443, 2.107, 5.819], [2.614, 6.814, 5.328], [1.752, 9.341, 5.794], [2.272, 7.202, 9.915], [5.653, 4.68, 8.975], [9.348, 0.839, 7.137], [1.266, 7.563, 7.52], [7.362, 10.148, 11.163], [9.539, 5.99, 7.125], [3.376, 6.123, 7.746], [3.212, 8.662, 11.956], [9.223, 4.43, 10.865], [9.103, 8.836, 6.267], [4.752, 9.061, 11.605], [0.554, 1.96, 9.158], [10.342, 3.314, 7.166], [9.05, 1.942, 14.884], [6.55, 3.639, 11.55], [9.23, 7.217, 6.081], [2.872, 1.932, 11.518], [6.64, 0.534, 12.359], [4.514, 5.32, 9.952], [9.147, 4.45, 9.23], [0.031, 1.625, 10.63], [4.172, 0.146, 9.123], [2.335, 7.386, 11.513], [7.895, 4.479, 11.829], [9.944, 5.82, 11.256], [0.852, 7.751, 12.007], [9.788, 7.396, 11.656], [7.96, 9.428, 8.361], [1.344, 1.331, 11.535], [9.577, 0.344, 10.31], [6.523, 4.466, 5.87], [3.907, 4.44, 5.733], [3.986, 0.092, 5.978], [8.456, 9.674, 10.012], [1.427, 7.761, 5.904], [8.323, 10.082, 6.935], [5.236, 4.348, 12.224], [2.08, 2.528, 18.432], [5.176, 6.732, 5.97], [1.083, 5.178, 8.557], [6.45, 5.825, 8.088], [5.37, 0.556, 8.118], [5.796, 9.403, 16.715], [7.083, 0.536, 13.941], [7.555, 4.208, 21.026], [2.404, 0.149, 19.262], [7.566, 1.41, 18.628], [9.233, 5.613, 19.095], [7.556, 7.989, 22.404], [0.56, 6.742, 20.823], [4.055, 4.213, 21.035], [5.806, 5.324, 21.309], [4.053, 7.992, 22.41], [7.42, 8.522, 17.997], [5.806, 0.08, 21.317], [0.555, 4.212, 21.035], [9.305, 1.443, 22.797], [4.79, 8.4, 18.035], [2.304, 1.448, 22.805], [4.055, 2.744, 22.428], [5.805, 1.445, 22.795], [0.56, 6.62, 18.54], [5.76, 4.021, 16.906], [1.952, 0.152, 14.949], [2.305, 9.14, 22.841], [2.305, 3.892, 22.848], [9.929, 1.945, 17.378], [9.665, 7.261, 16.819], [9.302, 3.888, 22.846], [0.558, 9.466, 21.025], [4.048, 1.494, 20.842], [7.345, 0.551, 16.64], [2.304, 6.697, 22.788], [9.649, 9.631, 15.493], [7.554, 1.49, 20.84], [4.14, 0.536, 16.687], [5.774, 5.773, 19.163], [9.65, 5.661, 14.624], [3.999, 3.42, 15.692], [2.408, 8.981, 16.154], [6.801, 8.369, 15.337], [4.043, 6.742, 20.824], [9.959, 7.629, 14.774], [0.557, 7.99, 22.41], [5.807, 9.136, 22.836], [2.305, 0.086, 21.322], [7.555, 9.463, 21.018], [1.56, 2.613, 15.744], [1.405, 7.846, 14.992], [4.053, 9.467, 21.025], [0.154, 1.021, 15.687], [0.555, 2.743, 22.429], [3.937, 1.341, 18.657], [9.306, 6.693, 22.777], [9.315, 9.159, 17.52], [9.305, 5.324, 21.309], [2.305, 5.33, 21.314], [3.933, 6.732, 18.628], [5.813, 0.501, 19.04], [5.808, 3.89, 22.847], [7.192, 5.558, 16.823], [4.464, 3.18, 18.22], [5.803, 6.696, 22.775], [0.557, 1.495, 20.842], [7.555, 2.741, 22.425], [2.306, 5.483, 19.167], [9.225, 0.279, 19.162], [9.304, 9.133, 22.835], [3.074, 6.022, 12.08], [0.661, 1.146, 18.76], [9.307, 0.08, 21.318], [3.454, 1.832, 13.022], [7.554, 6.736, 20.821], [2.546, 4.032, 17.168], [0.815, 10.242, 17.269], [2.202, 7.709, 17.777], [5.49, 7.217, 14.25], [6.622, 2.809, 15.477], [4.253, 8.669, 15.368], [4.092, 5.498, 17.049], [3.244, 1.71, 14.984], [7.529, 6.57, 18.586], [7.167, 3.186, 18.153], [9.317, 4.498, 16.24], [0.814, 5.069, 17.073]]}, "structure_after_r2SCAN": {"cell_angstrom": [10.5, 10.5, 28.0], "elements": "O O Si Si Si Si O Si O O O Si O O O O O O O O Si Si Si Si O O O O O O O Si O O O O O O Si O Si O O O Si Si Si Si O O Si Si Si O O O Si O O O O O O Si Si Si O O O O O O Hf O O O Hf O Hf O O Hf Hf O Hf O O O O Hf O Hf Hf O O O O O O O O O O O O O O O O Hf O O Hf Hf O Hf O O O O Hf Hf Hf O Hf Hf Hf Hf O O O O O O Hf O O O O Hf Hf O O Hf O O Bi O O O Sn Sn O Bi O", "tags": "01000011111001110101001001000010001001101101101111101111101100010011000011211122222122212221112211222121211111121222211212121221121122211211212111111111111", "positions_angstrom": [[1.488, 1.186, 6.952], [3.65, 1.33, 10.075], [5.208, 3.607, 6.296], [2.001, 6.512, 8.517], [0.108, 1.765, 7.646], [2.524, 10.424, 6.726], [9.796, 2.837, 11.229], [8.29, 1.062, 14.765], [2.859, 3.557, 11.081], [5.296, 10.252, 12.529], [6.662, 1.992, 11.893], [10.142, 4.735, 7.946], [2.964, 9.984, 8.244], [9.181, 8.148, 10.344], [4.769, 9.454, 10.065], [10.965, 7.606, 18.507], [0.076, 7.246, 5.152], [8.977, 7.302, 12.893], [6.92, 10.474, 6.164], [5.827, 7.762, 11.958], [5.449, 0.636, 6.498], [6.545, 5.991, 6.437], [3.908, 4.756, 11.346], [3.738, 6.014, 6.161], [5.057, 3.62, 7.912], [6.49, 3.662, 9.902], [7.717, 6.801, 5.681], [5.443, 2.107, 5.819], [2.614, 6.814, 5.328], [1.752, 9.341, 5.794], [2.213, 7.187, 9.943], [5.653, 4.68, 8.975], [9.348, 0.839, 7.137], [1.266, 7.563, 7.52], [7.326, 10.066, 10.943], [9.539, 5.99, 7.125], [3.376, 6.123, 7.746], [3.271, 8.57, 11.96], [9.222, 4.302, 10.797], [9.103, 8.836, 6.267], [4.815, 8.956, 11.608], [0.529, 1.918, 9.163], [10.342, 3.314, 7.166], [9.83, 1.294, 14.323], [6.553, 3.547, 11.509], [9.23, 7.217, 6.081], [2.89, 1.952, 11.374], [6.758, 0.413, 12.202], [4.534, 5.327, 9.955], [9.108, 4.346, 9.17], [0.046, 1.53, 10.629], [4.172, 0.146, 9.123], [2.372, 7.306, 11.548], [7.903, 4.413, 11.782], [10.043, 5.67, 11.055], [0.826, 7.579, 12.081], [9.778, 7.194, 11.515], [7.96, 9.428, 8.361], [1.387, 1.296, 11.505], [9.654, 0.203, 10.341], [6.523, 4.466, 5.87], [3.907, 4.44, 5.733], [3.986, 0.092, 5.978], [8.514, 9.59, 9.941], [1.427, 7.761, 5.904], [8.323, 10.082, 6.935], [5.241, 4.253, 12.18], [2.912, 1.921, 17.986], [5.176, 6.732, 5.97], [1.083, 5.178, 8.557], [6.45, 5.825, 8.088], [5.37, 0.556, 8.118], [6.533, 8.928, 16.416], [7.579, 0.224, 13.575], [8.425, 3.502, 20.475], [3.256, -0.492, 18.71], [8.495, 0.868, 18.078], [10.086, 4.932, 18.546], [8.426, 7.283, 21.854], [1.431, 6.037, 20.272], [4.926, 3.508, 20.484], [6.676, 4.619, 20.758], [4.924, 7.286, 21.86], [8.268, 7.908, 17.6], [6.676, -0.625, 20.766], [1.426, 3.507, 20.484], [10.176, 0.738, 22.247], [5.634, 7.801, 17.718], [3.175, 0.742, 22.254], [4.926, 2.038, 21.878], [6.676, 0.74, 22.244], [1.412, 5.952, 18.003], [6.586, 3.519, 16.505], [2.737, -0.45, 14.446], [3.176, 8.435, 22.291], [3.176, 3.187, 22.297], [10.614, 1.265, 16.904], [10.503, 6.647, 16.277], [10.172, 3.183, 22.296], [1.429, 8.761, 20.474], [4.918, 0.789, 20.291], [8.093, 0.116, 16.156], [3.174, 5.992, 22.238], [10.4, 9.062, 15.029], [8.424, 0.785, 20.289], [4.924, -0.052, 16.224], [6.636, 5.066, 18.57], [10.433, 5.137, 14.027], [4.848, 2.743, 15.265], [3.185, 8.354, 15.646], [7.641, 8.088, 15.031], [4.914, 6.037, 20.274], [10.654, 7.1, 14.283], [1.428, 7.285, 21.859], [6.678, 8.43, 22.286], [3.176, -0.62, 20.772], [8.426, 8.757, 20.468], [2.33, 1.966, 15.392], [2.128, 7.293, 14.475], [4.924, 8.762, 20.474], [0.908, 0.403, 15.178], [1.426, 2.038, 21.879], [4.785, 0.762, 18.172], [10.177, 5.988, 22.226], [10.13, 8.521, 17.068], [10.176, 4.618, 20.758], [3.175, 4.625, 20.763], [4.772, 6.106, 18.097], [6.693, -0.121, 18.432], [6.679, 3.184, 22.297], [8.081, 5.029, 16.299], [5.278, 2.608, 17.768], [6.674, 5.99, 22.225], [1.428, 0.79, 20.292], [8.426, 2.036, 21.875], [3.159, 4.795, 18.609], [10.099, -0.402, 18.655], [10.174, 8.428, 22.284], [3.09, 5.946, 12.073], [1.52, 0.51, 18.223], [10.177, -0.626, 20.767], [3.674, 1.775, 12.732], [8.424, 6.031, 20.27], [3.37, 3.417, 16.698], [1.627, 9.606, 16.75], [3.034, 7.056, 17.265], [6.584, 6.875, 13.764], [7.593, 2.487, 15.038], [5.071, 8.017, 15.042], [4.926, 4.911, 16.498], [3.998, 1.103, 14.55], [8.397, 5.951, 18.09], [7.988, 2.636, 17.725], [10.109, 3.961, 15.652], [1.633, 4.455, 16.519]]}, "run_times": ["melt and quench of 2 cells with the learned potential PET-MAD, 64 runs (155 atoms): 1,879 to 5,284 s each on 4 vCPUs (AMD EPYC, Intel Xeon).", "r²SCAN relaxation, 128 runs (155 atoms): 81 to 1,087 s each on 16 vCPUs (AMD EPYC, Intel Xeon).", "HSE06 single point, 4 runs (155 atoms): 502 to 830 s each on 16 vCPUs (AMD EPYC, Intel Xeon)."]}